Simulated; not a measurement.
{"formula": "Au5Sb", "space_group": "Cmmm", "property": "Bader charges", "method": {"name": "r²SCAN, with Bader's analysis of the density", "program": "our DFT code", "known_error": "In our tests on over 100 crystals, our DFT code's and VASP's mean charges of an element differed by 0.01 e in the median, and by about 0.3 e at most, in perchlorates, where our DFT code's match a calculation with all the electrons."}, "notes": ["Sites are numbered by element in the order of the structure's list, and are given only where an element's atoms differ by 0.05 e or more.", "A Bader charge is not an oxidation state: in a salt it's usually smaller, and in an alloy it also counts how the atoms share the space.", "Our own script averages the atoms' charges, and gives any maximum of the density on a bond between two like atoms of a non-metal or metalloid to those atoms.", "Electrons between the atoms, as in an electride, count as an atom's unless the density has a maximum there.", "The values leave out spin–orbit coupling."], "caution": "The crystal's structure or ground state is in some doubt; see the notes after the results.", "structure": {"cell": {"a": 4.321, "b": 12.687, "c": 4.112}, "sites": [["Au", "2a", 0, 0, 0], ["Au", "4i", 0, 0.3282, 0], ["Au", "4j", 0, 0.1686, 0.5], ["Sb", "2c", 0.5, 0, 0.5]], "relaxed_in": "r²SCAN", "starting_structure": "a calculated one from the Alexandria database"}, "values": {"mean_charges_e": {"Au": -0.12, "Sb": 0.62}, "charges_of_unlike_sites_e": {"Au1": -0.2, "Au2": -0.11, "Au3": -0.1}, "mean_basin_volumes_Å3": {"Au": 18.7, "Sb": 19.0}}, "ground_state": {"method": "r²SCAN", "program": "our DFT code", "energy_above_hull_meV_per_atom": 102, "magnetic_order": "none"}, "notes_on_the_results": {"notes": ["The remaining notes are on the crystal's structure and ground state.", "Another structure of this formula, one from Alexandria in space group P-62m, lies 18 meV per atom below the crystal."]}, "run_times": {"this_property": ["Our DFT code, r²SCAN single point with Bader charges (6 atoms, 768 k-points): 20 s on 4 vCPUs (AMD EPYC)."]}}